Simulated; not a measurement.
{"material": "amorphous SiO₂/largely crystalline HfO₂ with an oxide layer of 50% Al and 50% B", "family": "dipole layers between amorphous silica and largely crystalline hafnia", "design": {"dopant": "Al", "codopant": "B", "share": 50}, "added_cations_1e14_per_cm2": {"Al": 3.63, "B": 3.63}, "method": "Learned potentials made this structure. NEP89 quenched the two films, and PET-MAD relaxed them, and then, with every mass set to 25 u, melted the middle of the stack at 5000 K, held it at 3200 K for 4.5 ps, cooled it to 1400 K in 9 ps and then to 100 K, and relaxed it. r²SCAN at 500 eV (PAW, Γ point, dipole correction) then relaxed it for up to 12 steps, towards 0.12 eV/Å. Atoms tagged 0 stayed where the potentials put them, and those tagged 2 moved as one body. The undoped stacks' and crystalline oxides' values were calculated beforehand in the DFT code, with the same PAW files. A threshold shift is the vacuum step of a blank, which is the same stack with a layer of HfO₂, less this stack's.", "check_against_measurements": "This method missed its check: for six elements, differences between mean shifts were 0.32 V off, where 0.25 was allowed and predicting no change gives 0.44. That supports a large change's direction, and not its size. The other quantities are unchecked. Measured with Al alone, in other stacks: +40 mV for each 10¹⁴/cm² (Suarez-Segovia et al., IEEE Electron Device Letters), and +0.12 V for 0.56 nm of its oxide (Zheng et al., IEEE Transactions on Electron Devices, 2022). No measured shift was compared for B.", "limits": "There is no silicon channel, gate metal or fixed charge, and the layer was put at the interface by hand. The potentials have no explicit long-range electrostatics. PET-MAD's energies favour large dipoles more than r²SCAN's do, so it probably exaggerates differences between layers. The slab's free faces can set its gap. The melt's height is fixed by an assumed volume for each oxide, which the added thickness mostly repeats.", "note": "This is one small glass. Its step scatters from glass to glass by 0.6 to 1.2 V, depending on the layer, so only the mean of many is a prediction. A state's shares are as the DFT code divides it among the atoms, and another division would give other shares.", "zero_of_the_shifts": "The blank only adds HfO₂ to HfO₂, which should shift nothing, yet its vacuum step lies 0.26 ± 0.05 V from that of the stack with no layer, for an unknown cause. So the zero of these shifts is unsure by about that much, and those from the blank were mostly more negative than the measured ones.", "threshold_shift_of_all_cells_V": {"mean": 0.003, "standard_error": 0.094, "cells": 128, "mean_from_the_stack_with_no_layer": 0.268}, "r2SCAN": {"vacuum_step_hafnia_less_silica_eV": -1.625, "slab_gap_eV": 4.199, "highest_filled_state_shares": {"O": 0.95, "Si": 0.0, "Hf": 0.05, "B": 0.0, "Al": 0.0}, "lowest_empty_state_shares": {"O": 0.4, "Si": 0.0, "Hf": 0.58, "B": 0.0, "Al": 0.02}, "threshold_shift_V": -0.298, "largest_force_left_eV_per_angstrom": 0.12, "dopants": {"Al": {"effective_coordination_number": 3.94, "oxygen_bond_angstrom": 1.772, "share_of_its_oxygens_on_Si": 0.27, "share_of_its_oxygens_on_Hf": 0.73}, "B": {"effective_coordination_number": 2.97, "oxygen_bond_angstrom": 1.372, "share_of_its_oxygens_on_Si": 0.1, "share_of_its_oxygens_on_Hf": 0.7}}, "Si_O_Si_bridges": 44, "oxygens_on_one_Si": 8, "O_O_bonds": 0}, "structure_from_the_learned_potentials": {"cell_angstrom": [10.5, 10.5, 29.0], "elements": "O O O O O Si O Si O O O O Si O Si O Si O Si O O O O Si O Si Si Si O Si O O O Si O Si Si O Si Si O O Si O O Si O Si O O O O O O O Si Si O O O O Si O O O O O O Si O O Si O O O O Hf O Hf Hf Hf Hf O O O O O O O Hf O O O O O O Hf O Hf Hf O O O O O O Hf O O O O Hf O Hf O O O Hf O Hf O O O O Hf O O O O O Hf Hf Hf O O Hf Hf O O Hf O Hf Hf Hf O O B O O B O Al O O B O B O O O Al Al O Al", "tags": "11101000101010011001111111101001000111111101001000110011101000000100001011211122222121222121112122121111212211212121222222112212221211111211211211111111111111111111", "positions_angstrom": [[3.687, 1.982, 10.292], [2.38, 7.664, 10.094], [6.414, 5.372, 11.322], [7.817, 4.798, 8.235], [1.358, 5.405, 11.216], [1.522, 1.25, 6.484], [5.402, 3.393, 7.978], [4.64, 0.647, 6.615], [6.796, 9.912, 12.845], [2.52, 8.545, 5.664], [4.2, 4.704, 10.047], [1.077, 5.396, 6.965], [4.316, 0.614, 9.673], [9.558, 6.74, 8.196], [8.636, 4.002, 7.079], [9.679, 1.299, 10.036], [1.514, 7.041, 11.314], [3.071, 0.876, 6.37], [10.462, 2.067, 8.838], [3.953, 3.68, 15.346], [2.055, 10.117, 14.313], [7.666, 6.96, 9.771], [4.286, 9.247, 12.837], [9.505, 7.675, 12.545], [10.189, 3.238, 11.955], [1.857, 0.958, 13.36], [5.546, 9.447, 11.923], [1.106, 8.886, 6.382], [8.0, 7.094, 12.388], [4.436, 5.568, 5.983], [0.708, 10.421, 5.921], [0.828, 3.199, 9.721], [4.964, 9.688, 5.982], [10.241, 6.297, 6.777], [1.336, 2.779, 5.879], [8.289, 10.323, 13.233], [4.955, 4.75, 11.517], [8.692, 1.214, 12.514], [3.691, 2.447, 11.858], [9.968, 1.647, 11.635], [4.224, 5.562, 12.719], [9.452, 5.028, 10.277], [2.011, 4.146, 6.511], [0.817, 0.853, 12.131], [1.316, 8.785, 8.008], [4.153, 4.334, 8.463], [2.598, 3.463, 12.488], [5.995, 3.208, 6.454], [0.04, 7.7, 5.999], [4.352, 5.691, 7.604], [10.464, 7.541, 11.25], [9.391, 9.262, 12.739], [7.597, 3.036, 6.348], [9.241, 5.176, 6.11], [3.012, 10.161, 9.61], [0.282, 4.261, 10.799], [6.942, 6.884, 11.192], [9.753, 3.099, 7.82], [5.822, 8.014, 11.213], [5.626, 4.54, 5.589], [3.855, 8.33, 7.903], [4.02, 8.399, 6.273], [4.667, 7.1, 5.537], [5.421, 1.825, 5.85], [1.115, 1.322, 8.029], [5.386, 0.043, 10.734], [2.792, 3.655, 7.864], [5.012, 0.698, 8.2], [2.661, 8.774, 8.925], [3.067, 4.83, 5.469], [5.124, 3.198, 12.027], [8.626, 5.834, 9.165], [5.892, 7.19, 15.452], [2.426, 8.294, 19.376], [2.166, 2.023, 23.53], [7.443, 10.162, 17.351], [4.1, 6.997, 19.421], [3.833, 1.365, 17.731], [7.416, 8.421, 23.103], [2.164, 5.834, 22.007], [0.415, 8.422, 23.105], [0.416, 3.17, 23.105], [7.416, 6.948, 21.715], [8.988, 0.476, 19.8], [0.415, 9.672, 21.52], [2.668, 9.572, 17.225], [0.416, 1.699, 21.715], [5.666, 7.276, 23.529], [0.416, 4.422, 21.522], [9.316, 9.543, 16.392], [9.163, 9.715, 23.476], [1.926, 6.183, 15.349], [5.777, 3.575, 18.195], [2.114, 7.453, 12.761], [9.164, 2.023, 23.528], [9.284, 5.582, 19.828], [3.916, 8.42, 23.106], [7.414, 1.698, 21.714], [2.142, 7.488, 16.96], [5.665, 5.834, 22.007], [5.537, 9.49, 15.975], [0.889, 3.002, 18.814], [5.127, 8.711, 18.996], [8.557, 3.077, 18.585], [2.165, 7.274, 23.531], [5.686, 5.814, 19.916], [5.664, 0.585, 22.004], [9.165, 7.274, 23.53], [10.271, 8.833, 18.562], [1.931, 0.308, 19.831], [3.913, 4.42, 21.524], [9.934, 1.74, 18.555], [7.415, 9.671, 21.519], [4.93, 2.598, 16.748], [3.913, 9.67, 21.522], [2.354, 5.692, 19.941], [2.163, 9.716, 23.479], [2.164, 0.585, 22.005], [0.416, 6.949, 21.716], [9.165, 0.586, 22.004], [5.665, 2.025, 23.529], [5.664, 4.466, 23.481], [7.399, 4.13, 15.314], [8.652, 7.642, 16.49], [7.415, 3.17, 23.105], [3.915, 1.698, 21.716], [0.599, 8.739, 15.916], [3.915, 6.947, 21.719], [7.413, 4.421, 21.522], [2.162, 4.465, 23.482], [7.141, 4.413, 19.269], [9.166, 5.835, 22.006], [7.431, 6.097, 15.918], [3.365, 1.176, 12.827], [3.702, 6.526, 17.591], [0.705, 4.842, 19.385], [3.737, 10.286, 18.975], [9.165, 4.464, 23.478], [0.611, 6.264, 17.887], [7.123, 9.813, 19.415], [5.666, 9.716, 23.478], [9.174, 7.094, 18.425], [2.991, 4.731, 14.034], [3.915, 3.17, 23.106], [0.102, 0.642, 16.907], [7.807, 8.02, 19.384], [6.394, 10.464, 16.406], [9.394, 5.149, 15.744], [6.202, 1.252, 16.081], [5.057, 8.261, 15.572], [9.523, 2.884, 15.0], [3.004, 8.601, 13.715], [1.147, 1.889, 14.52], [0.874, 4.222, 14.304], [8.744, 3.968, 15.332], [10.026, 6.902, 13.833], [0.329, 3.002, 14.569], [8.482, 10.332, 14.841], [7.539, 5.761, 17.819], [5.574, 0.531, 19.86], [1.532, 10.26, 16.096], [0.284, 5.814, 14.878], [3.706, 8.1, 15.273], [0.994, 9.28, 19.761]]}, "structure_after_r2SCAN": {"cell_angstrom": [10.5, 10.5, 29.0], "elements": "O O O O O Si O Si O O O O Si O Si O Si O Si O O O O Si O Si Si Si O Si O O O Si O Si Si O Si Si O O Si O O Si O Si O O O O O O O Si Si O O O O Si O O O O O O Si O O Si O O O O Hf O Hf Hf Hf Hf O O O O O O O Hf O O O O O O Hf O Hf Hf O O O O O O Hf O O O O Hf O Hf O O O Hf O Hf O O O O Hf O O O O O Hf Hf Hf O O Hf Hf O O Hf O Hf Hf Hf O O B O O B O Al O O B O B O O O Al Al O Al", "tags": "11101000101010011001111111101001000111111101001000110011101000000100001011211122222121222121112122121111212211212121222222112212221211111211211211111111111111111111", "positions_angstrom": [[3.642, 1.972, 10.289], [2.361, 7.615, 10.028], [6.345, 5.382, 11.371], [7.817, 4.798, 8.235], [1.303, 5.392, 11.194], [1.522, 1.25, 6.484], [5.402, 3.393, 7.978], [4.64, 0.647, 6.615], [6.826, 9.788, 12.725], [2.52, 8.545, 5.664], [4.171, 4.697, 10.044], [1.077, 5.396, 6.965], [4.302, 0.621, 9.667], [9.558, 6.74, 8.196], [8.636, 4.002, 7.079], [9.652, 1.282, 10.002], [1.439, 7.031, 11.22], [3.071, 0.876, 6.37], [10.462, 2.067, 8.838], [3.838, 3.61, 15.312], [1.972, 9.976, 14.175], [7.608, 6.926, 9.729], [4.291, 9.21, 12.827], [9.466, 7.618, 12.444], [10.113, 3.213, 11.934], [1.819, 0.858, 13.316], [5.518, 9.41, 11.866], [1.106, 8.886, 6.382], [7.915, 7.174, 12.305], [4.436, 5.568, 5.983], [0.708, 10.421, 5.921], [0.813, 3.191, 9.729], [4.964, 9.688, 5.982], [10.241, 6.297, 6.777], [1.336, 2.779, 5.879], [8.275, 10.245, 13.197], [4.888, 4.742, 11.528], [8.675, 1.125, 12.46], [3.626, 2.425, 11.858], [9.925, 1.626, 11.596], [4.115, 5.526, 12.717], [9.41, 5.018, 10.291], [2.011, 4.146, 6.511], [0.793, 0.861, 12.081], [1.316, 8.785, 8.008], [4.153, 4.334, 8.463], [2.504, 3.412, 12.481], [5.995, 3.208, 6.454], [0.04, 7.7, 5.999], [4.352, 5.691, 7.604], [10.394, 7.56, 11.113], [9.434, 9.176, 12.844], [7.597, 3.036, 6.348], [9.241, 5.176, 6.11], [3.011, 10.145, 9.635], [0.235, 4.24, 10.802], [6.857, 6.886, 11.133], [9.753, 3.099, 7.82], [5.714, 7.995, 11.094], [5.626, 4.54, 5.589], [3.855, 8.33, 7.903], [4.02, 8.399, 6.273], [4.667, 7.1, 5.537], [5.421, 1.825, 5.85], [1.115, 1.322, 8.029], [5.368, 0.065, 10.736], [2.792, 3.655, 7.864], [5.012, 0.698, 8.2], [2.661, 8.774, 8.925], [3.067, 4.83, 5.469], [5.049, 3.189, 12.036], [8.626, 5.834, 9.165], [5.584, 6.81, 15.208], [2.026, 8.173, 19.172], [1.764, 1.862, 23.305], [7.135, 10.087, 17.168], [3.726, 6.763, 19.21], [3.572, 1.203, 17.61], [7.014, 8.26, 22.878], [1.762, 5.674, 21.783], [0.013, 8.261, 22.881], [0.014, 3.01, 22.88], [7.014, 6.787, 21.49], [8.665, 0.332, 19.616], [0.013, 9.512, 21.296], [2.375, 9.465, 17.018], [0.014, 1.538, 21.491], [5.264, 7.115, 23.304], [0.014, 4.262, 21.298], [9.059, 9.449, 16.345], [8.761, 9.554, 23.252], [1.686, 6.078, 15.193], [5.88, 3.104, 18.048], [2.027, 7.47, 12.641], [8.762, 1.862, 23.304], [8.856, 5.549, 19.659], [3.514, 8.26, 22.882], [7.012, 1.537, 21.49], [1.778, 7.397, 16.789], [5.263, 5.674, 21.782], [5.487, 9.098, 15.769], [0.987, 2.942, 18.535], [4.648, 8.501, 18.752], [8.851, 3.108, 18.814], [1.763, 7.113, 23.307], [5.344, 5.581, 19.66], [5.262, 0.424, 21.78], [8.763, 7.113, 23.306], [9.868, 8.687, 18.351], [1.37, 0.213, 19.536], [3.511, 4.26, 21.299], [10.134, 1.538, 18.672], [7.013, 9.511, 21.295], [4.738, 2.364, 16.633], [3.511, 9.51, 21.297], [1.885, 5.572, 19.733], [1.761, 9.555, 23.255], [1.762, 0.425, 21.781], [0.014, 6.788, 21.492], [8.763, 0.425, 21.779], [5.263, 1.864, 23.305], [5.262, 4.306, 23.257], [7.233, 3.826, 15.172], [8.332, 7.512, 16.228], [7.013, 3.009, 22.881], [3.513, 1.538, 21.492], [0.312, 8.721, 15.718], [3.513, 6.786, 21.494], [7.011, 4.261, 21.298], [1.76, 4.304, 23.258], [6.996, 4.236, 19.117], [8.764, 5.674, 21.782], [7.21, 5.856, 15.657], [3.327, 1.146, 12.831], [3.28, 6.337, 17.401], [0.266, 4.64, 19.116], [3.371, 10.073, 18.788], [8.763, 4.303, 23.254], [0.201, 6.136, 17.659], [6.865, 9.772, 19.207], [5.264, 9.555, 23.254], [8.752, 6.956, 18.193], [2.886, 4.688, 14.033], [3.513, 3.009, 22.882], [-0.106, 0.54, 16.913], [7.368, 7.926, 19.083], [6.118, 10.221, 16.176], [9.172, 4.963, 15.492], [5.768, 0.953, 15.776], [4.855, 7.952, 15.393], [9.42, 2.641, 15.004], [2.946, 8.544, 13.599], [1.062, 1.614, 14.618], [0.808, 3.953, 14.372], [8.576, 3.718, 15.199], [9.99, 6.612, 13.55], [0.241, 2.76, 14.657], [8.327, 10.354, 14.798], [7.274, 5.514, 17.556], [5.216, 0.318, 19.66], [1.269, 10.245, 15.898], [0.104, 5.57, 14.711], [3.498, 7.911, 15.147], [0.574, 9.085, 19.563]]}, "run_times": ["melt and quench of 2 cells with the learned potential PET-MAD, 64 runs (164 atoms): 2,103 to 6,297 s each on 4 vCPUs (AMD EPYC, Intel Xeon).", "r²SCAN relaxation, 128 runs (164 atoms): 118 to 925 s each on 16 vCPUs (AMD EPYC, Intel Xeon).", "HSE06 single point, 4 runs (164 atoms): 369 to 558 s each on 16 vCPUs (AMD EPYC)."]}